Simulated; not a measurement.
{"formula": "Cr2MoSiO6", "space_group": "P1", "property": "band gap", "method": {"name": "HSE06, without phonons or spin–orbit coupling", "program": "our DFT code", "known_error": "In our tests on 44 magnetic insulators of 3d metals, HSE06 missed the measured gap, mostly an edge of absorption, by 0.7 eV on average, and was usually too wide."}, "notes": ["The least direct gap is taken within one spin.", "HSE06's band edges were sought on its k-mesh, at points where the ground state's bands lie at or near their edges, and where its own levels pointed to a narrower gap. So a place that symmetry doesn't fix is usually taken from those bands, and is only rough.", "An atomic sphere holds only a third to three quarters of a 4d or 5d ion's spin.", "Coordinates of k are in the reciprocal axes of the conventional cell.", "The remaining notes are on the crystal's structure and ground state.", "In r²SCAN+U, our DFT code puts Mo₂O₃, of which our lists have no measured sample, 0.2 eV per Mo below a mixture of Mo and MoO₂, with the metal at its fitted energy. VASP, whose U acts on other orbitals, puts it 0.1 eV above. So the energy of a reaction in which trivalent Mo changes its valence is unsure by a few tenths of an eV per Mo, which can bear on the energy above the hull.", "The gap in r²SCAN+U may be too narrow, but a U on Mo or W can also open a gap in a crystal that is really a metal.", "r²SCAN+U can choose the wrong magnetic order, or give one to a crystal that really has none."], "caution": "Some of these results are doubtful; see the notes after them.", "structure": {"cell": {"a": 4.957, "b": 4.966, "c": 5.391, "alpha": 64.11, "beta": 89.34, "gamma": 60.05}, "sites": [["Cr", "1a", 0, 0, 0], ["Cr", "1a", 0.492, 0.0294, 0.4666], ["Mo", "1a", 0.304, 0.4153, 0.8899], ["Si", "1a", 0.8036, 0.4056, 0.405], ["O", "1a", 0.0672, 0.2371, 0.2099], ["O", "1a", 0.1672, 0.2411, 0.6547], ["O", "1a", 0.4711, 0.4822, 0.2122], ["O", "1a", 0.5798, 0.5532, 0.6322], ["O", "1a", 0.7133, 0.853, 0.2055], ["O", "1a", 0.8853, 0.9466, 0.6627]], "relaxed_in": "r²SCAN+U (U = 1 eV on Cr and 2.7 eV on Mo)", "starting_structure": "a calculated one from the Alexandria database"}, "values": {"band_gap_eV": 2.18, "gap_type": "indirect", "valence_top_at": "zone-boundary point k = (0, 0.5, 0.5)", "conduction_bottom_at": "near k = (0.25, 0.05, −0.5)", "least_direct_gap_eV": 2.45, "least_direct_gap_at": "zone-boundary point k = (0, 0.5, 0.5)", "sizes_of_the_largest_moments_within_atomic_spheres_μB": {"Cr": 3.02, "Mo": 1.57}}, "ground_state": {"method": "r²SCAN+U", "program": "our DFT code", "energy_above_hull_meV_per_atom": 175, "band_gap_eV": 0.91, "magnetic_order": "ferrimagnetic"}, "notes_on_the_results": {"notes": ["Both edges belong to the majority spin.", "HSE06 can hold up moments and open a false gap in a compound of a 4d or 5d metal that is really a metal, as many ruthenates and molybdates are.", "The remaining notes are on the crystal's structure and ground state.", "The lowest calculated mixture of competing phases rests on the fitted energy of Mo, with which that metal's compounds are usually off by 0.1 eV for each of its atoms, and seldom by over 0.3. Alloys and other metal-rich compounds of Mo are left out in r²SCAN+U, and one of them might lower the mixture."]}, "run_times": {"this_property": ["Our DFT code, HSE06 single point with band energies (10 atoms, 80 k-points, bands at 8 k-points, spin-polarised): 38 s on 16 vCPUs (AMD EPYC)."]}}